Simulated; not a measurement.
{"formula": "Ag2GaAl3", "space_group": "P2_1/m", "property": "orbital make-up of the electronic states", "method": {"name": "r²SCAN, with Löwdin's projections of the states", "program": "our DFT code", "known_error": "In our tests on 61 crystals, our DFT code and VASP agreed within 0.05 eV on a centre and 1 point on a share nine times in ten, but another choice of orbitals often changes a share by 10 to 60% of itself, and typically moves a centre by 0.1 eV, or by 0.3 for an early metal's d and 0.7 for a metal's p."}, "notes": ["Our DFT code projects the states on free atoms' orbitals, made orthogonal by Löwdin's method, and our own script averages over energy, so counts and shares are approximate.", "A shell's centre is the mean energy of the middle 80% of its filled states, over all its element's atoms, and its marks are the means around their 10% and 90% points. Its count includes its share of the bonds, so a formally empty shell has one too.", "Energies are from the Fermi level, and states are counted down to −12 eV, or −17 for Ga 4s, Ga 4p and Al 3p. A shell may have gaps between its marks, so its centre is a mean and needn't be a level. Weight in a distant band can pull a mark far out, and the centre too.", "Densities of states are of both spins, and are converged to about 5%, except beside narrow peaks and in dips. Those at the Fermi level are averaged over about 0.1 eV, so beside a steep edge they take in its tail.", "The rest of the states lies in shells that aren't named, such as most elements' outer s, or in no orbital, as between the atoms. Most metals' empty p shells aren't projected on, so their neighbours' counts and shares take in part of that weight."], "values": {"filled_shells": {"Ag 4d": {"electrons_per_atom": 9.7, "centre_eV": -5.93, "lower_mark_eV": -7.0, "upper_mark_eV": -4.5}, "Ga 4s": {"electrons_per_atom": 1.2, "centre_eV": -6.39, "lower_mark_eV": -9.9, "upper_mark_eV": -1.6}, "Ga 4p": {"electrons_per_atom": 2.2, "centre_eV": -3.92, "lower_mark_eV": -8.2, "upper_mark_eV": -0.8}, "Al 3p": {"electrons_per_atom": 2.2, "centre_eV": -3.93, "lower_mark_eV": -8.2, "upper_mark_eV": -0.8}}, "states_at_the_fermi_level_per_eV_per_atom": 0.26, "mean_states_per_eV_per_atom_in_ranges_from_the_fermi_level": {"−1.5 to 0 eV": 0.29, "−0.3 to 0 eV": 0.26, "0 to 0.3 eV": 0.25, "0 to 1.5 eV": 0.32}, "shares_at_the_fermi_level_percent": {"Al 3p": 47, "Ga 4p": 14, "Ag 4d": 6, "Ga 4s": 6, "the rest": 27}, "states_at_the_fermi_level_per_eV_per_atom_of_its_element": {"Ag 4d": 0.047, "Ga 4s": 0.093, "Ga 4p": 0.21, "Al 3p": 0.24}}, "structure": {"cell": {"a": 6.416, "b": 4.144, "c": 8.145, "beta": 90.94}, "sites": [["Ag", "2e", 0.0408, 0.25, 0.1184], ["Ag", "2e", 0.7522, 0.25, 0.3711], ["Ga", "2e", 0.5996, 0.25, 0.67], ["Al", "2e", 0.1633, 0.25, 0.4312], ["Al", "2e", 0.2378, 0.25, 0.8379], ["Al", "2e", 0.4547, 0.25, 0.1263]], "relaxed_in": "r²SCAN", "starting_structure": "a calculated one from the Alexandria database"}, "ground_state": {"method": "r²SCAN", "program": "our DFT code", "energy_above_hull_meV_per_atom": 96, "magnetic_order": "none"}, "notes_on_the_results": {"notes": ["Within 1.5 eV of the Fermi level the density of states, per eV and atom and averaged over about 0.1 eV, is highest (0.44) at the upper end of that range. Within 1.5 eV of the Fermi level it is lowest (0.24) at +0.35 eV."]}, "run_times": {"this_property": ["Our DFT code, r²SCAN single point with density of states (12 atoms, 270 k-points, 1,280-point k-mesh for the density of states): 47 s on 16 vCPUs (Intel Xeon)."]}}